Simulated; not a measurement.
{"formula": "MgPdPt2", "space_group": "P4/mmm", "property": "orbital make-up of the electronic states", "method": {"name": "r²SCAN, with Löwdin's projections of the states", "program": "our DFT code", "known_error": "In our tests on 61 crystals, our DFT code and VASP agreed within 0.05 eV on a centre and 1 point on a share nine times in ten, but another choice of orbitals often changes a share by 10 to 60% of itself, and typically moves a centre by 0.1 eV, or by 0.3 for an early metal's d and 0.7 for a metal's p."}, "notes": ["Our DFT code projects the states on free atoms' orbitals, made orthogonal by Löwdin's method, and our own script averages over energy, so counts and shares are approximate.", "A shell's centre is the mean energy of the middle 80% of its filled states, over all its element's atoms, and its marks are the means around their 10% and 90% points. Its count includes its share of the bonds, so a formally empty shell has one too.", "Energies are from the Fermi level, and states are counted down to −12 eV. A shell may have gaps between its marks, so its centre is a mean and needn't be a level. Weight in a distant band can pull a mark far out, and the centre too.", "Densities of states are of both spins, and are converged to about 5%, except beside narrow peaks and in dips. Those at the Fermi level are averaged over about 0.1 eV, so beside a steep edge they take in its tail.", "The rest of the states lies in shells that aren't named, such as most elements' outer s, or in no orbital, as between the atoms. Most metals' empty p shells aren't projected on, so their neighbours' counts and shares take in part of that weight.", "These states are calculated without spin–orbit coupling, which would split Pt 5d."], "structure": {"cell": {"a": 3.918, "c": 3.953}, "sites": [["Mg", "1a", 0, 0, 0], ["Pd", "1c", 0.5, 0.5, 0], ["Pt", "2e", 0, 0.5, 0.5]], "relaxed_in": "r²SCAN", "starting_structure": "a calculated one from the Open Quantum Materials Database"}, "values": {"filled_shells": {"Pd 4d": {"electrons_per_atom": 9.4, "centre_eV": -3.0, "lower_mark_eV": -5.1, "upper_mark_eV": -1.1}, "Pt 5d": {"electrons_per_atom": 9.1, "centre_eV": -3.1, "lower_mark_eV": -5.2, "upper_mark_eV": -1.0}}, "states_at_the_fermi_level_per_eV_per_atom": 1.01, "mean_states_per_eV_per_atom_in_ranges_from_the_fermi_level": {"−1.5 to 0 eV": 0.97, "−0.3 to 0 eV": 0.88, "0 to 0.3 eV": 0.91, "0 to 1.5 eV": 0.34}, "shares_at_the_fermi_level_percent": {"Pt 5d": 51, "Pd 4d": 26, "the rest": 22}, "states_at_the_fermi_level_per_eV_per_atom_of_its_element": {"Pd 4d": 1.07, "Pt 5d": 1.04}}, "ground_state": {"method": "r²SCAN", "program": "our DFT code", "energy_above_hull_meV_per_atom": 3, "magnetic_order": "none"}, "notes_on_the_results": {"notes": ["Within 1.5 eV of the Fermi level the density of states, per eV and atom and averaged over about 0.1 eV, is highest (1.75) at the lower end of that range. Within 1.5 eV of the Fermi level it is lowest (0.12) at +1.25 eV."]}, "run_times": {"this_property": ["Our DFT code, r²SCAN single point with density of states (4 atoms, 9×9×9 k-mesh, 17×17×17 k-mesh for the density of states): 16 s on 4 vCPUs (AMD EPYC)."]}}